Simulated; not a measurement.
{"formula": "ZnGeAs2", "space_group": "R3m", "property": "surface energy and work function", "of": {"face": "(0 1 -1 2)", "terminations": ["half a plane of Zn, with 2 As at 2.40 Å beneath it as cut", "half a plane of Zn, with Ge at 0.11 Å beneath it as cut"]}, "method": {"name": "r²SCAN on a slab", "program": "dft", "known_error": "In our r²SCAN tests, work functions were 0.2 eV too low on average and up to 0.7 (37 faces of 16 crystals), and five elements' mean surface energies within 21% of measurement; compounds' are untested."}, "notes": ["The surface stress is rough: in our test on one face of a metal, it went from 0.8 to 1.9 N/m with the mesh and the thickness.", "The cut leaves half of one plane on each side, and a face that ends in a whole plane can have very different values.", "The cut breaks 7.2 Zn–As (2.39 to 2.54 Å) and 3.6 Ge–As (2.54 Å) bonds per nm², for the two new faces together.", "The slab's two sides differ, so its energy and stress are their means, and any pair of numbers is in the order of the terminations.", "The slab is bare and stoichiometric. A learned potential (PET-OMat) chose its cut and starting positions, from which r²SCAN relaxed it, with its middle held. A reconstruction may have been missed, and no other thickness was tried."], "caution": "Some of these results are doubtful; see the notes after them.", "structure": {"cell": {"a": 4.02, "c": 19.518}, "sites": [["Zn", "3a", 0, 0, 0], ["Ge", "3a", 0, 0, 0.4839], ["As", "3a", 0, 0, 0.362], ["As", "3a", 0, 0, 0.8699]], "relaxed_in": "r²SCAN", "starting_structure": "a calculated one from the Materials Project", "slab": {"atoms": 40, "thickness_A": 16.4, "surface_cell": {"a": 6.91, "b": 8.04, "gamma": 90.0}}}, "values": {"mean_surface_energy_J_per_m2": 0.7, "work_function_eV": [5.05, 4.13], "mean_tensile_surface_stress_averaged_over_directions_N_per_m": 1.1, "outer_atoms_move_out_from_slab_middle_A": [{"Zn": -1.27}, {"Zn": -0.65}]}, "ground_state": {"method": "r²SCAN", "program": "dft", "energy_above_hull_meV_per_atom": 72, "magnetic_order": "none"}, "notes_on_the_results": {"notes": ["Relaxing forms new Zn–As bonds of 2.46 Å in place of severed ones.", "It moves Zn atoms by up to 2.5 Å, so the values are of a face that has rearranged, and may no longer end as it was cut.", "Another cut of this face gives 0.66 J/m², as the mean of its two sides.", "The remaining notes are on the crystal's structure and ground state.", "The crystal lies 72 meV per atom above another structure of this formula, a measured one (COD 2310650) in space group I-42d."]}, "run_times": {"this_property": ["The learned potential PET-OMat, first guess at the structure, which DFT may not use (4 atoms): 14 s on 4 vCPUs (Intel Xeon).", "The learned potential PET-OMat, screening and relaxations of candidate slabs, 3 runs (at most 112 atoms): from 38 s (1 face) to 3.1 min (12 faces) on 16 vCPUs, summing to 4.3 min.", "r²SCAN relaxation in a fixed cell (8 atoms, 81 k-points, cell with vacuum, 5 steps): 26 s on 4 vCPUs (Intel Xeon).", "r²SCAN relaxation in a fixed cell, 4 runs (cell with vacuum): from 60 s (20 atoms, 81 k-points, 6 steps) to 3.9 min (40 atoms, 30 k-points, 7 steps) on 16 vCPUs (Intel Xeon), summing to 9.6 min.", "r²SCAN single point, 4 runs: from 24 s (8 atoms, 196 k-points, cell with vacuum) to 1.9 min (4 atoms, 2,240 k-points) on 4 vCPUs (Intel Xeon), summing to 5.0 min.", "r²SCAN single point, 6 runs: from 42 s (8 atoms, 1,120 k-points) to 4.5 min (40 atoms, 56 k-points, cell with vacuum) on 16 vCPUs (Intel Xeon), summing to 13 min.", "Together these used 7.6 vCPU-hours.", "These runs were for 5 cuts of its faces together."]}}